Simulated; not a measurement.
{"formula": "Sr(N3)2", "space_group": "Fddd", "property": "refractive index and optical absorption", "method": {"name": "r²SCAN by independent particles, moved to HSE06's gap, without excitons, local fields, phonons or spin–orbit coupling", "program": "dft", "known_error": "In our tests on 54 crystals with direct gaps over 1.2 eV, it missed the refractive index measured below the gap by 3% on average, while Abbe numbers were about a quarter too high, and absorption near the edge was often only half the measured."}, "notes": ["Local fields, which are strong in a molecule or a molecular ion, would lower the index most along its bonds, and can halve the birefringence.", "The remaining notes are on the crystal's structure and ground state.", "r²SCAN makes azides too stable beside N₂. So an azide can seem stable though the real one would release energy by giving off N₂.", "The gap in r²SCAN is typically 20 to 30% too narrow, by our tests."], "values": {"refractive_index_at_long_wavelengths": 1.86, "electronic_permittivity": 3.47, "refractive_index_at_589_nm": 1.91, "refractive_index_at_589_nm_by_polarisation": {"along a": 2.18, "along b": 1.99, "along c": 1.51}, "birefringence_at_long_wavelengths": 0.608, "birefringence_at_589_nm": 0.67, "abbe_number": 25, "onset_of_direct_absorption_at_1_per_μm_eV": 5.34, "onset_above_band_gap_eV": 0.38, "onset_of_direct_absorption_at_10_per_μm_eV": 5.52, "direct_absorption_at_589_nm_per_μm": 0, "efficiency_of_an_ideal_solar_cell_0.5_μm_thick_by_direct_absorption_percent": 0.0}, "structure": {"origin_choice": 2, "cell": {"a": 6.108, "b": 11.575, "c": 11.809}, "sites": [["Sr", "8a", 0.125, 0.125, 0.125], ["N", "16g", 0.125, 0.125, 0.5003], ["N", "32h", 0.0201, 0.3088, 0.9984]], "relaxed_in": "r²SCAN", "starting_structure": "a measured one from the Crystallography Open Database"}, "ground_state": {"method": "r²SCAN", "program": "dft", "energy_above_hull_meV_per_atom": 60, "magnetic_order": "none"}, "notes_on_the_results": {"notes": ["Every transition is moved up by 0.84 eV, which makes the least direct gap 5.00 eV, as in HSE06. The band gap in HSE06 is 4.96 eV, and without phonons nothing is absorbed between the two.", "The transition across r²SCAN's least direct gap, at Γ, is forbidden or nearly so: its Kane energy 2|p|²/m is under 0.01 eV. The first transition at that point whose mean Kane energy is 1 eV or more lies 0.34 eV higher.", "Direct absorption that is under 1 per μm, but can still matter in a thick piece, begins at the least direct gap of 5.00 eV.", "Some polarisation reaches 1 per μm at 5.33 eV, and at 5.56 eV all of them do, a spread of 0.23 eV. By axis, it is first reached at 5.33 eV along a, 5.40 eV along b and 5.56 eV along c.", "Up to 12 eV, the mean ε₂, smoothed, has a peak of 13 at 6.6 eV.", "The onsets share the error of HSE06's gap. In our tests on crystals other than halides to which it gave 4 to 6 eV, HSE06 missed 14 measured band gaps by 0.4 eV on average, nearly always too narrow, and 28 edges of absorption by as much, either way."]}, "run_times": {"this_property": ["HSE06 single point with band energies (14 atoms, 3×3×3 k-mesh, bands at 3 k-points): 32 s on 16 vCPUs (AMD EPYC).", "r²SCAN single point with independent-particle optics, 2 runs (14 atoms, 96 k-points): 6 s (1 k-point for the optics, 36 empty bands) and 92 s (55 empty bands) on 4 vCPUs (AMD EPYC).", "Together these used 15 vCPU-minutes."]}}